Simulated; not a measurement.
{"formula": "MgZn3S4", "space_group": "P-43m", "property": "surface energy and band edges", "of": {"face": "(1 0 0)", "termination": "half a plane of Zn, with 2 S at 1.33 Å beneath it as cut"}, "method": {"name": "r²SCAN on a slab, with HSE06 for the band edges that are marked so", "program": "dft", "known_error": "In our tests on ten faces, ionisation energies were on average 0.4 eV off in HSE06 and 0.8 in r²SCAN, and up to 1.1 and 1.7 too low (MgO), and seven faces' affinities 0.3 and 0.4 eV off on average, and up to 0.9 and 1.2; the surface energy is untested."}, "notes": ["The cut leaves half of one plane on each side, and a face that ends in a whole plane can have very different values.", "The cut breaks 13.4 Zn–S (2.34 Å) bonds per nm², for the two new faces together.", "The slab is bare and stoichiometric. A learned potential (PET-OMat) chose its cut and starting positions, from which r²SCAN relaxed it, with its middle held. A reconstruction may have been missed.", "The remaining notes are on the crystal's structure and ground state.", "The gap in r²SCAN is typically 20 to 30% too narrow, by our tests."], "caution": "Some of these results are doubtful; see the notes after them.", "structure": {"cell": {"a": 5.458}, "sites": [["Mg", "1a", 0, 0, 0], ["Zn", "3c", 0, 0.5, 0.5], ["S", "4e", 0.2562, 0.2562, 0.2562]], "relaxed_in": "r²SCAN", "starting_structure": "a calculated one from the Materials Project", "slab": {"atoms": 32, "thickness_A": 21.8, "surface_cell": {"a": 5.46, "b": 5.46, "gamma": 90.0}}}, "values": {"surface_energy_J_per_m2": 0.75, "ionisation_energy_eV": 6.11, "electron_affinity_eV": 3.17, "ionisation_energy_hse06_eV": 6.51, "electron_affinity_hse06_eV": 2.93, "gap_at_face_eV": 2.94, "tensile_surface_stress_averaged_over_directions_N_per_m": -0.5, "outer_atoms_move_out_from_slab_middle_A": {"Zn": -1.06}}, "ground_state": {"method": "r²SCAN", "program": "dft", "energy_above_hull_meV_per_atom": 19, "magnetic_order": "none"}, "notes_on_the_results": {"notes": ["Relaxing moves Zn atoms by up to 1.1 Å, so the values are of a face that has rearranged, and may no longer end as it was cut."]}, "run_times": {"this_property": ["The learned potential PET-OMat, first guess at the structure, which DFT may not use (8 atoms): 9 s on 4 vCPUs (Intel Xeon).", "The learned potential PET-OMat, screening and relaxations of candidate slabs, 3 runs (at most 128 atoms): from 34 s (1 face) to 2.3 min (9 faces) on 16 vCPUs (AMD EPYC), summing to 3.9 min.", "r²SCAN single point, 5 runs (cell with vacuum): from 20 s (40 atoms, 12 k-points) to 44 s (64 atoms, 8 k-points) on 16 vCPUs (AMD EPYC), summing to 2.7 min.", "r²SCAN single point, 9 runs: from 8 s (8 atoms, 80 k-points) to 31 s (24 atoms, 12 k-points, cell with vacuum) on 4 vCPUs (AMD EPYC), summing to 2.5 min.", "r²SCAN relaxation in a fixed cell, 6 runs (cell with vacuum): from 8 s (24 atoms, 9 k-points, 3 steps) to 50 s (64 atoms, 6 k-points, 5 steps) on 16 vCPUs (AMD EPYC), summing to 2.5 min.", "r²SCAN single point with band energies, 3 runs (cell with vacuum): from 31 s (32 atoms, 16 k-points, bands at 20 k-points) to 2.0 min (64 atoms, 8 k-points, bands at 22 k-points) on 16 vCPUs (AMD EPYC), summing to 3.1 min.", "r²SCAN single point with band energies (8 atoms, 54 k-points, bands at 1 k-point): 6 s on 4 vCPUs (AMD EPYC).", "HSE06 single point with band energies (8 atoms, 54 k-points, bands at 1 k-point): 15 s on 16 vCPUs (AMD EPYC).", "HSE06 single point, 3 runs (cell with vacuum): from 2.1 min (24 atoms, 9 k-points) to 3.8 min (40 atoms, 3 k-points) on 16 vCPUs (AMD EPYC), summing to 8.7 min.", "Together these used 5.8 vCPU-hours.", "These runs were for 3 cuts of its faces together."]}}